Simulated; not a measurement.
{"formula": "Ba8As5Cl", "space_group": "I-4", "property": "orbital make-up of the electronic states", "method": {"name": "r²SCAN+rVV10, with Löwdin's projections of the states", "program": "our DFT code", "known_error": "In our tests on 61 crystals, our DFT code and VASP agreed within 0.05 eV on a centre and 1 point on a share nine times in ten, but another choice of orbitals often changes a share by 10 to 60% of itself, and typically moves a centre by 0.1 eV, or by 0.3 for an early metal's d and 0.7 for a metal's p."}, "notes": ["Our DFT code projects the states on free atoms' orbitals, made orthogonal by Löwdin's method, and our own script averages over energy, so counts and shares are approximate.", "A shell's centre is the mean energy of the middle 80% of its filled states, over all its element's atoms, and its marks are the means around their 10% and 90% points. Its count includes its share of the bonds, so a formally empty shell has one too.", "Energies are from the valence-band top, and states are counted down to −17 eV. A shell may have gaps between its marks, so its centre is a mean and needn't be a level. Weight in a distant band can pull a mark far out, and the centre too.", "The shares of the highest filled and the lowest empty state are means over any states that are degenerate with them. Those within 0.3 eV can differ, since a flatter band nearby can outweigh that state.", "The rest of the states lies in shells that aren't named, such as most elements' outer s, or in no orbital, as between the atoms. Most metals' empty p shells aren't projected on, so their neighbours' counts and shares take in part of that weight.", "The empty d shell of Ba is projected on for the shares, and not for the counts.", "The d shell of Ba is wide enough to take in part of the neighbours' states, so its weight in the filled states can be too high.", "These states are calculated without spin–orbit coupling, which would split Ba 5p.", "The remaining notes are on the crystal's structure and ground state.", "The gap in r²SCAN+rVV10 is typically 20 to 30% too narrow, by our tests."], "structure": {"cell": {"a": 9.909, "c": 9.901}, "sites": [["Ba", "8g", 0.0686, 0.3135, 0.9348], ["Ba", "8g", 0.0745, 0.1738, 0.3064], ["As", "2a", 0, 0, 0], ["As", "8g", 0.1292, 0.2465, 0.6229], ["Cl", "2c", 0, 0.5, 0.25]], "relaxed_in": "r²SCAN+rVV10", "starting_structure": "a calculated one, made by putting other elements into a structure from the Materials Project or the Crystallography Open Database and relaxing it with the learned potential PET-OMat"}, "values": {"filled_shells": {"Ba 5p": {"electrons_per_atom": 6.0, "centre_eV": -13.21, "lower_mark_eV": -13.7, "upper_mark_eV": -12.8}, "As 4s": {"electrons_per_atom": 1.8, "centre_eV": -8.76, "lower_mark_eV": -9.8, "upper_mark_eV": -8.6}, "As 4p": {"electrons_per_atom": 5.0, "centre_eV": -0.84, "lower_mark_eV": -1.6, "upper_mark_eV": -0.3}, "Cl 3p": {"electrons_per_atom": 5.8, "centre_eV": -5.13, "lower_mark_eV": -5.2, "upper_mark_eV": -5.1}}, "shares_within_0.3_eV_of_the_valence_band_top_percent": {"As 4p": 74, "Ba 5d": 20, "the rest": 5}, "shares_within_0.3_eV_of_the_conduction_band_bottom_percent": {"Ba 5d": 90, "As 4p": 3, "As 4s": 1, "the rest": 5}, "shares_of_the_highest_filled_state_percent": {"As 4p": 84, "Ba 5d": 10, "Cl 3p": 1, "the rest": 6}, "shares_of_the_lowest_empty_state_percent": {"Ba 5d": 92, "As 4s": 1, "As 4p": 1, "the rest": 7}}, "ground_state": {"method": "r²SCAN+rVV10", "program": "our DFT code", "energy_above_hull_meV_per_atom": 0, "magnetic_order": "none"}, "notes_on_the_results": {"notes": ["The highest energy at which Ba 5p holds most of the states is −12.81 eV, and the next band begins 3.60 eV above that."]}, "run_times": {"this_property": ["Our DFT code, r²SCAN+rVV10 single point with density of states, 2 runs (14 atoms, 4×4×4 k-mesh, 8×8×8 k-mesh for the density of states): 41 to 52 s each on 16 vCPUs (AMD EPYC).", "Of these, the runs added for the analysis of the shells (methods run: r²SCAN+rVV10) used 14 vCPU-minutes.", "Of these, the runs added for the analysis of the band edges (methods run: r²SCAN+rVV10) used 11 vCPU-minutes.", "A calculation may also rest on runs that weren't added for it."]}}